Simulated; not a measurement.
{"formula": "Ta6MoPd", "space_group": "I4/mmm", "property": "plasma frequency and Fermi velocity", "method": {"name": "r²SCAN", "program": "The DFT code and BoltzTraP2 26.3.1", "known_error": "In our tests on 28 metals, its plasma frequencies missed the measured ones by 13% in the median and were mostly too high, most of all in the magnets Fe and FeSn, at 1.7 and 2.6 times the measured."}, "notes": ["BoltzTraP2 interpolated the bands from 918 irreducible k-points. The sums over the Fermi surface are at 300 K, without spin–orbit coupling. The plasma frequency is Drude's, unscreened. All electrons are taken to have one mean free path λ, which isn't calculated. Correlations that make electrons heavier are left out."], "structure": {"cell": {"a": 4.555, "c": 13.317}, "sites": [["Ta", "4e", 0, 0, 0.248], ["Ta", "8g", 0, 0.5, 0.1221], ["Mo", "2a", 0, 0, 0], ["Pd", "2b", 0, 0, 0.5]], "relaxed_in": "r²SCAN", "starting_structure": "a calculated one from the Alexandria database"}, "values": {"plasma_frequency_eV": 4.6, "rms_fermi_velocity_1e5_m_per_s": 5.42, "resistivity_times_mean_free_path_1e-16_ohm_m2": 13.9, "lowest_plasma_frequency_eV": 3.91, "highest_plasma_frequency_eV": 4.91, "resistivity_times_mean_free_path_along_best_axis_1e-16_ohm_m2": 12.2, "resistivity_times_mean_free_path_along_worst_axis_1e-16_ohm_m2": 19.1}, "ground_state": {"method": "r²SCAN", "program": "dft", "energy_above_hull_meV_per_atom": 26, "magnetic_order": "none"}, "notes_on_the_results": {"notes": ["The plasma frequency is 4.91 eV in the ab plane and 3.91 along c, with a root mean square of 4.60. On their own k-mesh, these sums have 0.48 states per eV and atom at the Fermi level.", "The resistivity times λ is 12.2 × 10⁻¹⁶ Ω m² in the ab plane and 19.1 along c, with a harmonic mean of 13.9."]}, "run_times": {"this_property": ["r²SCAN single point with band energies, 2 runs (8 atoms, 288 k-points): 14 s (bands at 153 k-points) and 16 s (bands at 60 k-points) on 4 vCPUs (AMD EPYC).", "r²SCAN single point with band energies, 5 runs (8 atoms, 288 k-points): from 9 s (bands at 320 k-points) to 14 s (bands at 918 k-points) on 16 vCPUs (AMD EPYC), summing to 60 s.", "BoltzTraP2, band interpolation and Boltzmann transport, 4 runs (8 atoms): from 7 s (10 bands, 60 irreducible k-points) to 11 s (8 bands, 918 irreducible k-points) on 4 vCPUs (AMD EPYC), summing to 32 s.", "Together these used 20 vCPU-minutes."]}}